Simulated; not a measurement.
{"formula": "TiFe", "space_group": "Pm-3m", "property": "relaxed structure and ground state", "method": {"name": "r²SCAN-L", "program": "VASP 6.6.1", "in_general": "The crystal is relaxed with density functional theory in VASP, a plane-wave PAW code, using r²SCAN-L, a meta-GGA functional that takes the density's Laplacian in place of the orbitals' kinetic energy, with spin. DFT starts from a learned potential's guess (PET-MAD or PET-OMat) where that lies near the starting structure, and from the starting structure too where the guess goes far. A few collinear magnetic orders are tried wherever a moment survives, and the relaxation keeps the starting symmetry unless such an order lowers it. All this is at 0 K, for perfectly ordered crystals, without zero-point energy, spin–orbit coupling, a Hubbard U or long-range dispersion forces. VASP gives the energies, forces and stresses, and our own optimiser moves the atoms and the cell, with the stress corrected for the finite cutoff. With moments it converges badly in VASP at these settings. In our tests on 16 small magnets a tenth of its runs failed, and only four crystals had a result after four or more hours on 16 CPUs. Four elements that it doesn't take here converged in it to energies that seem too low by over 0.1 eV per atom, and a compound could do the same.", "caveats": ["In our tests this functional took one or more elements, which it isn't run on, to energies that seem too low by over 0.1 eV per atom. A compound could do the same."]}, "structure": {"cell": {"a": 2.946}, "sites": [["Ti", "1a", 0, 0, 0], ["Fe", "1b", 0.5, 0.5, 0.5]], "relaxed_in": "r²SCAN-L", "starting_structure": "a measured one from the Crystallography Open Database", "before_relaxation": {"space_group": "Pm-3m", "cell": {"a": 2.976}, "sites": [["Ti", "1a", 0, 0, 0], ["Fe", "1b", 0.5, 0.5, 0.5]]}}, "values": {"volume_Å3_per_atom": 12.78, "density_g_per_cm3": 6.74, "formation_energy_eV_per_atom": -0.369, "band_gap_eV": 0.0, "magnetic_order": "none"}, "measured": ["Measured at an unlisted temperature: a = 2.976 Å (Ray et al., Metallurgical Transactions 3, 627, 1972; COD 1522778). The relaxed volume is 3.0% smaller."], "notes_on_the_results": {"notes": ["Relaxed TiFe: space group Pm-3m, 2 atoms in the primitive cell, 12.78 Å³ per atom, 6.74 g/cm³", "Neighbours: Ti has 8 Fe at 2.55 Å and 6 Ti at 2.95 Å. Fe has 8 Ti at 2.55 Å and 6 Fe at 2.95 Å.", "Formation energy: −0.369 eV per atom, from hcp Ti (space group P6_3/mmc) and ferromagnetic bcc Fe (space group Im-3m).", "Magnetism: no moments. No lower state came from starting with parallel or opposed spins.", "Band gap (r²SCAN-L): none, so it is a metal. Its electrons could fill whole bands, but these overlap the next by at least 1.19 eV. The density of states at the Fermi level, averaged over about 0.1 eV, is 0.20 per eV per atom."]}, "run_times": {"this_calculation": ["VASP, r²SCAN-L single point, 16 runs: from 31 s (2 atoms, 1,458 k-points, light settings) to 25 min (2 atoms, 3,456 k-points, spin-polarised) on 4 vCPUs, summing to 73 min.", "VASP, r²SCAN-L single point (8 atoms, 512 k-points, spin-polarised, light settings): 2.7 min on 16 vCPUs (Intel Xeon).", "The learned potential PET-OMat, finite-difference Hessian to precondition DFT's relaxation, 3 runs (2 atoms): 8 to 10 s each on 4 vCPUs, summing to 27 s.", "VASP, r²SCAN-L relaxation, 2 runs (2 atoms, 3 steps): 1.8 min (2,048 k-points) and 2.4 min (4,394 k-points) on 4 vCPUs (AMD EPYC).", "VASP, r²SCAN-L relaxation, with its SCF unconverged, 2 runs (2 atoms, 1,458 k-points, spin-polarised): 26 min each on 4 vCPUs (AMD EPYC).", "VASP, check of an input that wasn't run, unfinished: 2 s on 4 vCPUs (AMD EPYC).", "VASP, r²SCAN-L single point with band energies (2 atoms, 13×13×13 k-mesh, bands at 176 k-points): 79 s on 4 vCPUs (AMD EPYC).", "Together these used 9.4 vCPU-hours."]}}